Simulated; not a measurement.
{"formula": "BaLa2PtO5", "space_group": "P4/mbm", "property": "point defect", "of": {"defect": "N on O's site", "site": ["O", "8k", 0.3586, 0.8586, 0.2464]}, "method": {"name": "r²SCAN supercell at one k-point, searched from several starting structures in PBEsol, corrected for its size, and set against HSE06's band edges", "program": "VASP 6.6.1, with our DFT code for the band edges and the permittivity, and pydefect 0.10.1 for the correction", "known_error": "Twenty-four acceptors' levels were 0.26 eV from measured ones on average, and mostly too deep; formation energies were 0.5 eV off for Schottky and Frenkel pairs, nearly all in halides, and a like calculation of neutral oxygen vacancies was 0.8 eV off."}, "notes": ["N₂ and O₂ are taken as no richer than at 1000 K and 1 bar, and all else is at 0 K.", "Each charge's spin was chosen at a k-point that splits degenerate levels, and in PBEsol unless another came close there, so a higher one may be the true one. Only the nearest neighbours are listed, so longer bonds may be left out. In such a compound of Pt, HSE06's gap may be too wide as well as too narrow, and the levels' depths err with it. The edges' error also passes into the formation energies of charged states, and of those with a shallow or localised carrier.", "The remaining notes are on the crystal's structure and ground state.", "In our tests on compounds of Rh, Ir, Pd, Pt or Au with oxygen or a halogen, the gap in r²SCAN was typically 30 to 50% narrower than HSE06's, which may itself be too wide.", "With spin–orbit coupling a gap in r²SCAN is usually too narrow, so it needn't be nearer the real one than the gap without."], "caution": "Some of these results are doubtful; see the notes after them.", "structure": {"cell": {"a": 6.908, "c": 5.945}, "sites": [["Ba", "2a", 0, 0, 0], ["La", "4h", 0.1753, 0.6753, 0.5], ["Pt", "2d", 0, 0.5, 0], ["O", "2b", 0, 0, 0.5], ["O", "8k", 0.3586, 0.8586, 0.2464]], "relaxed_in": "r²SCAN", "starting_structure": "a measured one from the Crystallography Open Database"}, "values": {"host_band_gap_eV": 3.67, "stable_charges": [1, 0, -1], "transition_levels": [{"charges": "+1/0", "above_valence_band_eV": 1.05, "below_conduction_band_eV": 2.62}, {"charges": "0/-1", "above_valence_band_eV": 1.42, "below_conduction_band_eV": 2.25}], "formation_energy_with_fermi_level_at_valence_band_top_eV": {"+1": 1.98, "0": 3.03, "-1": 4.44}, "formation_energy_with_fermi_level_in_mid_gap_eV": 2.61, "growth_for_these_energies": {"favours_the_defect": "most", "chemical_potentials_from_elements_at_0_K_eV": {"N": -1.03, "O": -2.1}, "in_equilibrium_with": ["N₂ gas at 1000 K and 1 bar", "elemental Pt", "solid BaLa₂O₄ from the Materials Project"]}, "unpaired_electrons": {"+1": 2, "0": 1, "-1": 0}, "capture_of_a_carrier": {"charge_before": 0, "captures": "electron", "zero_phonon_line_eV": 2.25, "relaxation_energy_eV": 0.76, "mean_phonon_energy_meV": 58, "huang_rhys_factor": 13.2, "classical_barrier_to_nonradiative_capture_eV": 0.73, "emission_peak_if_radiative_eV": 1.49, "emission_width_at_300_K_eV": 0.55}}, "ground_state": {"method": "r²SCAN", "program": "our DFT code", "energy_above_hull_meV_per_atom": 0, "magnetic_order": "none"}, "notes_on_the_results": {"notes": ["Charges from +1 to −1 were calculated, in a supercell of 72 atoms whose images lie 11.4 Å apart. There, at one mean-value k-point, away from Γ, VASP relaxed ten defect structures with PBEsol, and then, with r²SCAN, the best at each charge that the defect held. A relaxation stops, often at its first step in the second functional, once it is predicted to gain under 4 meV more in the first or 8 meV in the second, and that gain is counted. One that runs out of steps may have up to 50 meV left. The size correction (after Kumagai and Oba) uses a static permittivity of 27 to 31 by axis. Of two sites it is on the one that is lowest at a charge of −1, by 1.05 eV in PBEsol. Its other charges were started only there, and on another site its levels may differ.", "Aligned by the mean electrostatic potential, HSE06's valence-band top lies 0.78 eV below r²SCAN's, and its conduction-band bottom 0.19 eV above r²SCAN's, whose gap is 2.70 eV with the supercell's settings. These values leave out spin–orbit coupling, which narrows the ground state's gap by 0.14 eV. Unless it is said below, a deep level stays put while those edges move, so its depth changes by that edge's shift.", "At a charge of −1, it has 1 Pt at 2.00 Å and 3 La at 2.27 to 2.66 Å, where O had 1 Pt at 2.01 Å and 3 La at 2.34 to 2.67 Å. At a charge of 0, with one unpaired electron and 82% of the atoms' spin on one N and one Pt, it has 1 Pt at 1.92 Å and 3 La at 2.41 to 2.73 Å, where O had 1 Pt at 2.01 Å and 3 La at 2.34 to 2.67 Å. At a charge of +1, with two unpaired electrons and 80% of the atoms' spin on one N and one Pt, it has 1 Pt at 1.83 Å and 3 La at 2.54 to 2.82 Å, where O had 1 Pt at 2.01 Å and 3 La at 2.34 to 2.67 Å.", "At a charge of 0 the defect can capture an electron from the conduction-band bottom, which frees 2.25 eV. The atoms then move, by 2.4 amu^½ Å in mass-weighted distance, and give 0.76 eV to phonons, so the emission peaks at 1.49 eV. Of that relaxation, 0.30 eV is the correction for the cell's size, mostly for the ions' polarisation beyond it. The motion and its forces are only those within the cell. By the forces that set off that motion, the phonons' mean energy is 58 meV, and so the Huang–Rhys factor is 13. That makes the band 0.49 eV wide at half its height in the cold, and 0.55 eV at 300 K. The two states' parabolas cross 0.73 eV up, which is the classical barrier to capture without light. Any error in HSE06's gap passes into these energies. Stiff modes rule the phonons' mean energy, so the Huang–Rhys factor is a lower bound. The electron is taken from its band's edge, though by this method it first traps itself in this crystal, by 0.69 eV, which would lower the zero-phonon line by as much. In our tests in GaN, this method's emission peaks were 0.15 to 0.9 eV too low.", "Much of the conduction-band bottom lies on La, whose 4f levels r²SCAN misplaces, so the defect's levels are less sure than usual."]}, "run_times": {"this_property": ["Our DFT code, r²SCAN single point (18 atoms, 36 k-points): 10 s on 4 vCPUs (AMD EPYC).", "Our DFT code, HSE06 single point with band energies (18 atoms, 36 k-points, bands at 4 k-points): 2.1 min on 16 vCPUs (AMD EPYC).", "Our DFT code, r²SCAN single point with band energies (18 atoms, 5×5×5 k-mesh, bands at 4 k-points): 15 s on 4 vCPUs (AMD EPYC).", "Our DFT code, r²SCAN DFPT Γ-point phonons, permittivity and Born charges with their ground state (18 atoms, 36 k-points, further k-points of its own for the field's response): 43 s on 16 vCPUs (AMD EPYC).", "pydefect, finite-size charge corrections, 17 runs: 2 to 4 s each on 4 vCPUs (AMD EPYC), summing to 45 s.", "Its runs, timed or not, include those on the perfect crystal, and any on an element, but not those behind its hull of competing phases."]}}